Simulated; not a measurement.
{"formula": "WAlSi", "space_group": "P3_212", "property": "orbital make-up of the electronic states", "method": {"name": "r²SCAN, with Löwdin's projections of the states", "program": "our DFT code", "known_error": "In our tests on 61 crystals, our DFT code and VASP agreed within 0.05 eV on a centre and 1 point on a share nine times in ten, but another choice of orbitals often changes a share by 10 to 60% of itself, and typically moves a centre by 0.1 eV, or by 0.3 for an early metal's d and 0.7 for a metal's p."}, "notes": ["Our DFT code projects the states on free atoms' orbitals, made orthogonal by Löwdin's method, and our own script averages over energy, so counts and shares are approximate.", "A shell's centre is the mean energy of the middle 80% of its filled states, over all its element's atoms, and its marks are the means around their 10% and 90% points. Its count includes its share of the bonds, so a formally empty shell has one too.", "Energies are from the Fermi level, and states are counted down to −17 eV. A shell may have gaps between its marks, so its centre is a mean and needn't be a level. Weight in a distant band can pull a mark far out, and the centre too.", "Densities of states are of both spins, and are converged to about 5%, except beside narrow peaks and in dips. Those at the Fermi level are averaged over about 0.1 eV, so beside a steep edge they take in its tail.", "The rest of the states lies in shells that aren't named, such as most elements' outer s, or in no orbital, as between the atoms. Most metals' empty p shells aren't projected on, so their neighbours' counts and shares take in part of that weight.", "These states are calculated without spin–orbit coupling, which would split W 5d."], "structure": {"cell": {"a": 4.727, "c": 6.584}, "sites": [["W", "3a", 0.1601, 0.8399, "2/3"], ["Al", "3a", 0.5, 0.5, "2/3"], ["Si", "3a", 0.8254, 0.1746, "2/3"]], "relaxed_in": "r²SCAN", "starting_structure": "a calculated one, made by putting other elements into a structure from the Materials Project or the Crystallography Open Database and relaxing it with the learned potential PET-OMat"}, "values": {"filled_shells": {"W 5d": {"electrons_per_atom": 5.4, "centre_eV": -2.76, "lower_mark_eV": -6.4, "upper_mark_eV": -0.8}, "Al 3p": {"electrons_per_atom": 2.1, "centre_eV": -4.65, "lower_mark_eV": -10.3, "upper_mark_eV": -1.5}, "Si 3p": {"electrons_per_atom": 2.8, "centre_eV": -4.31, "lower_mark_eV": -8.2, "upper_mark_eV": -1.6}}, "states_at_the_fermi_level_per_eV_per_atom": 0.49, "mean_states_per_eV_per_atom_in_ranges_from_the_fermi_level": {"−1.5 to 0 eV": 0.37, "−0.3 to 0 eV": 0.31, "0 to 0.3 eV": 0.53, "0 to 1.5 eV": 0.22}, "shares_at_the_fermi_level_percent": {"W 5d": 76, "Al 3p": 10, "Si 3p": 7, "the rest": 7}, "states_at_the_fermi_level_per_eV_per_atom_of_its_element": {"W 5d": 1.11, "Al 3p": 0.15, "Si 3p": 0.1}}, "ground_state": {"method": "r²SCAN", "program": "our DFT code", "energy_above_hull_meV_per_atom": 0, "magnetic_order": "none"}, "notes_on_the_results": {"notes": ["Within 1.5 eV of the Fermi level the density of states, per eV and atom and averaged over about 0.1 eV, is highest (0.74) at −1.40 eV. Unaveraged, it is under 0.002, as in a gap or a very light band, from about +1.22 to +1.62 eV."]}, "run_times": {"this_property": ["Our DFT code, r²SCAN single point with density of states (9 atoms, 486 k-points, 2,560-point k-mesh for the density of states): 19 s on 16 vCPUs (AMD EPYC)."]}}